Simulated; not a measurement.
{"material": "amorphous La₂O₃", "defect": "Co in place of La", "method": "These results are calculated by density functional theory, in the hybrid HSE06 unless a key names another functional. The film is modelled by 6 periodic cells, with no surface, which were chosen from 9 for a low energy and a wide gap. First the learned potential PET-MAD-S 1.6 quenched them from the melt at about 400 K/ps, with springs to keep hot anions from pairing. r²SCAN then aged each by keeping whichever of over 100 local disturbances lowered it, and r²SCAN+rVV10 relaxed it to zero stress. Plain r²SCAN then relaxed its atoms once more. Each site is a random La atom of a cell. The film only relaxes about the defect, and isn't melted or annealed with it, so an impurity that was there during growth may be bonded otherwise. Our plane-wave PAW DFT code relaxed each charge at fixed volume and spin, first in r²SCAN (500 eV) from distorted starts and from the neighbouring charges' structures, and then in HSE06 (450 eV) from the best of those, at Γ. Spin–orbit coupling and zero-point motion are left out. Charged cells have Kumagai and Oba's correction, and vertical levels that of Gake et al., both in our own code, with the film's dielectric constants from perturbation theory in r²SCAN, at Γ in one to three of its cells.", "known_error": "In our tests, mostly on vacancies, H and main-group guests in oxides and nitrides, a site's thermodynamic level in HSE06 moved by 0.05 eV in VASP at the same structures (root mean square), by 0.2 in a cell four times as large, and by 0.2 with 60% more starts, which moved a mean of six sites by 0.1. Most hardly moved, and a few by 1 eV or more. Those starts moved HSE06's vertical levels by 0.4 eV, and formation energies in both HSE06 and r²SCAN by 0.2, apart from two sites in Si₃N₄. Where we compared them, HSE06's gaps of such cells lay from about 1.5 eV under measured ones (SiO₂ and AlN) to about 1 over (Nb₂O₅), so whether a level near an edge is in a real film's gap isn't settled.", "check_against_measurements": "In HSE06, eleven vertical levels in amorphous oxides were 0.9 eV from measured absorption, photoemission and detrapping energies (root mean square), which misses our bar of 0.6, though an absorption also has the attraction that these leave out. The error in a change was 1.2 eV, against 2.1 for predicting none. HSE06's thermodynamic levels in two silicate glasses failed against redox potentials in melts: under 80% of pairs were in order, and changes were worse than predicting none. A melt compensates each charge and these cells don't, and the errors follow the defect's charge, by about 1 eV for each unit.", "definitions": "A level is the Fermi level at which two relaxed charges are equal in energy, whatever barrier lies between them. A vertical level keeps the atoms of its first charge, and has no attraction between electron and hole. Each method's edges are its own highest filled and lowest empty levels of the same cell with nothing added. They can be tail states, and they and the film's own traps can lie on the miscoordinated atoms that a fast quench leaves. U is the level at which a charge gains an electron less that at which it loses one. It is given only at sites where every carrier is on or beside the defect, and the spin on the Co changes in both steps with no bond between anions made or broken, so its mean needn't be the difference of the mean levels. A carrier counts as spread if under about half of it lies in a sphere of 15 atoms' volume. So small a cell can't hold a shallow, hydrogen-like state. A state with no unpaired electron is spin-restricted. Each method has its own state of each charge, which is the lowest that it found, except that one with a spread carrier has to be 0.7 eV lower to count, and one with a carrier trapped elsewhere 0.5 eV. Charges that weren't tried can be lower, as the film itself can trap further carriers. A bond is any contact within 0.45 Å of the covalent radii's sum that no third atom bridges at over 80°. Formation energies have the Fermi level at the method's own valence edge, and exchange atoms with fcc Co and double hcp La. They leave out what the glass itself gained, where undoing the defect shows a gain. If the Co held all the change, its formal valence would be the charge plus 3. An atom's spin or share is that in its Voronoi cell.", "charges_tried": ["+1", "0", "−1", "−2"], "site": "4 of 6", "place_angstrom": [1.77, 1.39, 3.23], "bonds_of_the_La_that_was_there_in_r2scan": "O at 2.36, O at 2.42, O at 2.43, O at 2.43, O at 2.45, O at 2.72, O at 3.09 Å", "the_host_cells_atoms_by_number_of_bonds_in_r2scan": {"La": {"5": 1, "6": 29, "7": 12}, "O": {"3": 2, "4": 48, "5": 13}}, "structure_before_relaxing_made_from_the_r2scan_host": {"lattice_angstrom": [[11.757, 0.444, 0.135], [0.454, 12.668, -0.64], [0.139, -0.635, 12.331]], "positions_angstrom": {"La1": [8.71, 5.43, 1.19], "La2": [9.55, 11.95, 7.87], "La3": [7.86, 2.36, 2.75], "La4": [1.95, 3.36, 6.98], "La5": [11.93, 8.4, 2.04], "La6": [4.25, 1.99, 0.21], "La7": [7.84, 1.66, 11.31], "La8": [10.74, 0.7, 5.07], "La9": [5.92, 7.7, 11.26], "La10": [7.96, 8.59, 8.49], "La11": [1.58, 0.22, 9.69], "La12": [5.89, 8.88, 5.01], "La13": [4.77, 3.44, 4.09], "La14": [8.48, 4.96, 9.33], "La15": [11.64, 6.86, 7.69], "La16": [9.58, 9.23, 5.08], "La17": [0.75, 4.05, 10.49], "La18": [6.97, 2.6, 7.31], "La19": [8.02, 5.66, 5.15], "La20": [7.64, 12.29, 4.85], "La21": [10.27, 7.35, 11.23], "La22": [2.16, 4.77, 1.53], "La23": [5.25, -0.96, 9.1], "La24": [11.74, 10.65, 10.45], "La25": [5.3, 6.48, 2.18], "La26": [1.14, 10.42, 6.13], "La27": [3.4, 10.69, 11.77], "La28": [4.45, 4.34, 10.56], "La29": [5.99, 12.09, 1.92], "La30": [3.02, 10.23, 2.89], "La31": [3.41, 8.79, 8.27], "La32": [8.03, 10.83, 11.3], "La33": [2.44, 7.03, 4.78], "La34": [10.4, 11.67, 1.53], "La35": [8.1, 8.89, 1.88], "La36": [10.56, 2.59, 7.92], "La37": [-0.41, 4.47, 4.18], "La38": [3.42, 0.09, 6.18], "La39": [2.16, 7.85, -0.99], "La40": [11.33, 1.46, 12.9], "La41": [5.42, 6.02, 7.64], "O42": [1.22, 5.28, 5.9], "O43": [2.26, 9.37, 10.19], "O44": [12.27, 3.6, 2.28], "O45": [11.42, 0.79, 2.72], "O46": [8.13, 8.54, 11.21], "O47": [9.83, 7.42, 1.35], "O48": [8.14, 11.16, 1.25], "O49": [3.04, 2.19, 5.17], "O50": [7.15, 7.37, 3.6], "O51": [9.23, 4.46, 3.45], "O52": [9.61, 6.99, 8.87], "O53": [2.68, 3.68, -0.59], "O54": [0.21, 11.49, 8.22], "O55": [11.57, 2.82, 5.55], "O56": [4.14, 5.89, 12.44], "O57": [7.67, 10.12, 3.98], "O58": [8.8, 4.18, 7.06], "O59": [11.78, 2.26, 10.63], "O60": [3.45, 11.12, 7.32], "O61": [9.78, 4.99, 11.3], "O62": [6.14, 4.03, 8.84], "O63": [3.19, -0.22, 2.12], "O64": [0.87, 6.11, 3.08], "O65": [4.05, 6.95, 9.64], "O66": [11.14, 9.86, 0.01], "O67": [1.39, 9.01, 4.0], "O68": [4.2, 7.62, 6.37], "O69": [7.09, 7.39, 6.56], "O70": [13.69, 14.31, 7.12], "O71": [5.5, 10.52, 0.1], "O72": [5.76, 9.51, 9.17], "O73": [6.49, 4.34, 2.66], "O74": [6.12, 1.35, 4.09], "O75": [7.22, -0.28, 10.12], "O76": [0.99, 5.61, 12.44], "O77": [6.4, 1.03, 0.96], "O78": [5.87, 2.76, 11.55], "O79": [8.88, 1.02, 6.71], "O80": [3.78, -0.25, 10.81], "O81": [12.29, 7.08, 9.96], "O82": [5.61, 0.5, 7.2], "O83": [6.84, 6.63, 9.42], "O84": [1.34, 8.31, 6.98], "O85": [6.98, 7.05, 0.62], "O86": [3.42, 2.74, 2.22], "O87": [8.81, 0.43, 3.86], "O88": [9.71, -0.54, 12.38], "O89": [10.12, 6.95, 5.48], "O90": [10.69, 11.2, 5.74], "O91": [6.01, 4.39, 5.95], "O92": [0.95, -0.69, 11.87], "O93": [3.63, 5.39, 3.43], "O94": [8.66, 2.35, 9.26], "O95": [4.29, 8.31, 3.43], "O96": [7.96, 10.53, 6.83], "O97": [9.0, 3.03, 0.78], "O98": [5.02, 11.23, 4.12], "O99": [2.27, 9.46, 0.83], "O100": [10.22, 9.7, 2.94], "O101": [9.67, 10.15, 9.38], "O102": [11.62, 4.51, 8.41], "O103": [2.73, 4.11, 9.02], "O104": [1.92, 11.98, 4.32], "Co105": [1.77, 1.39, 3.23]}}, "gap_in_hse06_ev": 4.81, "gap_in_r2scan_ev": 3.78, "levels": [{"charges": "+1/0", "above_valence_edge_in_hse06_ev": 0.7, "below_conduction_edge_in_hse06_ev": 4.12, "above_valence_edge_in_r2scan_ev": 0.48}, {"charges": "0/−1", "above_valence_edge_in_hse06_ev": 1.75, "below_conduction_edge_in_hse06_ev": 3.06, "above_valence_edge_in_r2scan_ev": 1.6}, {"charges": "−1/−2", "above_valence_edge_in_hse06_ev": 3.52, "below_conduction_edge_in_hse06_ev": 1.29, "above_valence_edge_in_r2scan_ev": 2.58}], "vertical_levels": [{"from_charge": "+1", "to_charge": "0", "above_valence_edge_in_hse06_ev": 1.58, "below_conduction_edge_in_hse06_ev": 3.23}, {"from_charge": "0", "to_charge": "−1", "above_valence_edge_in_hse06_ev": 3.18, "below_conduction_edge_in_hse06_ev": 1.64}, {"from_charge": "−1", "to_charge": "0", "above_valence_edge_in_hse06_ev": 0.45, "below_conduction_edge_in_hse06_ev": 4.37}, {"from_charge": "−1", "to_charge": "−2", "above_valence_edge_in_hse06_ev": 4.55, "below_conduction_edge_in_hse06_ev": 0.27}, {"from_charge": "−2", "to_charge": "−1", "above_valence_edge_in_hse06_ev": 2.34, "below_conduction_edge_in_hse06_ev": 2.47}], "u_by_charge_in_hse06_ev": {"0": 1.06, "−1": 1.77}, "states_in_hse06": [{"charge": "+1", "unpaired_electrons": 3, "carriers": "on or beside the defect", "lowest_of_the_charges_tried_at_fermi_levels": "below 0.70 eV", "formation_energy_in_r2scan_ev": 5.61, "correction_included_in_hse06_ev": -0.06, "bonds_of_the_added_Co": "O at 1.74, O at 1.75, O at 1.76, O at 1.78 Å", "atoms_with_most_spin": [{"atom": "Co105", "spin": 2.26}, {"atom": "O45", "spin": 0.22, "from_the_added_atom_angstrom": 1.8, "bonds": "Co at 1.75, La at 2.48, La at 2.84, La at 2.88, La at 3.10 Å"}, {"atom": "O86", "spin": 0.19, "from_the_added_atom_angstrom": 1.7, "bonds": "Co at 1.74, La at 2.46, La at 2.49, La at 2.52 Å"}, {"atom": "O44", "spin": 0.19, "from_the_added_atom_angstrom": 1.8, "bonds": "Co at 1.76, La at 2.56, La at 2.68, La at 2.83 Å"}], "other_minima": [{"uncorrected_energy_over_this_in_hse06_ev": -0.2, "unpaired_electrons": 1, "carriers": "some trapped elsewhere in the film"}, {"uncorrected_energy_over_this_in_hse06_ev": 0.46, "unpaired_electrons": 5}, {"uncorrected_energy_over_this_in_hse06_ev": 0.51, "unpaired_electrons": 5, "carriers": "some trapped elsewhere in the film"}], "unpaired_electrons_tried_in_either_method": [1, 3, 5], "starts": {"HSE06": 6, "r²SCAN": 20}, "largest_force_ev_per_angstrom": 0.009, "relaxed_positions_of_atoms_that_moved_over_0.15_angstrom": {"La3": [8.03, 2.37, 2.67], "La6": [4.47, 1.94, 0.04], "La7": [7.93, 1.81, 11.19], "La8": [11.85, 1.36, 4.34], "La14": [8.61, 5.02, 9.14], "La15": [11.71, 6.96, 7.78], "La16": [9.34, 8.99, 5.01], "La17": [0.54, 3.91, 10.5], "La19": [7.88, 5.54, 4.95], "La20": [7.46, 12.24, 5.09], "La24": [11.8, 10.42, 10.36], "La26": [0.91, 10.3, 6.08], "La32": [8.19, 10.96, 11.33], "La34": [10.52, 11.51, 1.58], "La36": [10.39, 2.56, 7.55], "La37": [-0.43, 4.72, 4.31], "La40": [11.31, 1.15, 12.87], "O43": [2.41, 9.29, 10.27], "O44": [12.66, 2.91, 2.47], "O45": [12.97, 0.42, 2.33], "O46": [8.12, 8.63, 11.45], "O48": [8.31, 11.29, 1.34], "O49": [3.25, 2.28, 5.52], "O51": [9.36, 4.55, 3.3], "O53": [2.81, 3.59, -0.53], "O55": [11.63, 3.16, 5.63], "O56": [3.98, 5.68, 12.59], "O57": [7.54, 10.23, 3.9], "O58": [8.69, 4.09, 6.81], "O59": [11.85, 2.13, 10.88], "O63": [3.62, 0.26, 1.79], "O70": [13.53, 14.31, 7.09], "O71": [5.37, 10.43, 0.41], "O73": [6.6, 4.41, 2.84], "O74": [6.42, 1.3, 4.09], "O77": [6.56, 1.06, 0.94], "O78": [5.99, 2.86, 11.47], "O79": [8.71, 0.84, 6.76], "O81": [12.22, 7.48, 9.99], "O82": [5.46, 0.52, 7.24], "O87": [10.02, 1.06, 3.03], "O88": [9.86, -0.7, 12.39], "O90": [10.44, 10.48, 6.21], "O92": [0.89, -0.91, 11.7], "O94": [8.64, 2.52, 9.14], "O96": [7.55, 10.64, 6.93], "O98": [4.88, 11.3, 4.05], "O102": [11.34, 4.51, 8.47], "O103": [2.48, 4.15, 9.16], "O104": [1.8, 11.81, 4.42], "Co105": [2.28, 1.37, 2.17]}}, {"charge": "0", "unpaired_electrons": 2, "carriers": "on or beside the defect", "lowest_of_the_charges_tried_at_fermi_levels": "above 0.70 eV and below 1.75 eV", "formation_energy_in_r2scan_ev": 6.09, "bonds_of_the_added_Co": "O at 1.80, O at 1.80, O at 1.82, O at 1.84 Å", "atoms_with_most_spin": [{"atom": "Co105", "spin": 1.82}], "other_minima": [{"uncorrected_energy_over_this_in_hse06_ev": 0.59, "unpaired_electrons": 4}, {"uncorrected_energy_over_this_in_hse06_ev": 0.8, "unpaired_electrons": 2}], "unpaired_electrons_tried_in_either_method": [0, 2, 4], "starts": {"HSE06": 4, "r²SCAN": 17}, "largest_force_ev_per_angstrom": 0.014, "relaxed_positions_of_atoms_that_moved_over_0.15_angstrom": {"La3": [8.03, 2.35, 2.67], "La6": [4.49, 1.94, 0.08], "La7": [7.95, 1.82, 11.19], "La8": [11.9, 1.38, 4.24], "La14": [8.6, 5.02, 9.13], "La16": [9.36, 9.01, 5.0], "La17": [0.56, 3.97, 10.49], "La18": [6.82, 2.63, 7.29], "La19": [7.87, 5.55, 4.94], "La20": [7.43, 12.23, 5.08], "La24": [11.79, 10.48, 10.33], "La26": [0.91, 10.34, 6.11], "La27": [3.24, 10.71, 11.92], "La32": [8.2, 10.97, 11.34], "La34": [10.56, 11.51, 1.56], "La36": [10.39, 2.56, 7.51], "La37": [-0.44, 4.71, 4.31], "La38": [3.27, 0.1, 6.23], "La40": [11.36, 1.18, 12.91], "O42": [1.26, 5.4, 5.99], "O43": [2.36, 9.27, 10.3], "O44": [12.64, 2.93, 2.44], "O45": [12.94, 0.35, 2.27], "O46": [8.12, 8.64, 11.41], "O48": [8.33, 11.27, 1.33], "O49": [3.29, 2.3, 5.55], "O51": [9.35, 4.55, 3.3], "O53": [2.85, 3.6, -0.53], "O55": [11.65, 3.15, 5.62], "O56": [4.01, 5.71, 12.56], "O57": [7.56, 10.22, 3.91], "O58": [8.69, 4.08, 6.79], "O59": [11.9, 2.18, 10.92], "O63": [3.66, 0.21, 1.77], "O71": [5.38, 10.37, 0.42], "O73": [6.6, 4.42, 2.82], "O74": [6.42, 1.29, 4.09], "O76": [0.96, 5.47, 12.43], "O77": [6.6, 1.05, 0.95], "O78": [6.03, 2.88, 11.51], "O79": [8.65, 0.86, 6.75], "O82": [5.45, 0.52, 7.26], "O84": [1.39, 8.38, 7.15], "O87": [10.0, 1.04, 3.05], "O88": [9.88, -0.71, 12.39], "O90": [10.43, 10.54, 6.18], "O92": [0.88, -0.89, 11.65], "O94": [8.65, 2.51, 9.13], "O96": [7.54, 10.64, 6.94], "O99": [2.15, 9.32, 0.93], "O102": [11.34, 4.49, 8.45], "O103": [2.52, 4.11, 9.15], "O104": [1.81, 11.82, 4.43], "Co105": [2.3, 1.34, 2.15]}}, {"charge": "−1", "unpaired_electrons": 3, "carriers": "on or beside the defect", "lowest_of_the_charges_tried_at_fermi_levels": "above 1.75 eV and below 3.52 eV", "formation_energy_in_r2scan_ev": 7.69, "correction_included_in_hse06_ev": 0.14, "bonds_of_the_added_Co": "O at 1.84, O at 1.88, O at 1.91 Å", "atoms_with_most_spin": [{"atom": "Co105", "spin": 2.63}, {"atom": "O45", "spin": 0.14, "from_the_added_atom_angstrom": 1.8, "bonds": "Co at 1.84, La at 2.42, La at 2.60, La at 2.81 Å"}, {"atom": "O86", "spin": 0.12, "from_the_added_atom_angstrom": 1.9, "bonds": "Co at 1.88, La at 2.46, La at 2.52, La at 2.54 Å"}, {"atom": "O63", "spin": 0.1, "from_the_added_atom_angstrom": 1.9, "bonds": "Co at 1.91, La at 2.37, La at 2.40, La at 2.75, La at 3.07 Å"}], "other_minima": [{"uncorrected_energy_over_this_in_hse06_ev": 0.34, "unpaired_electrons": 1}, {"uncorrected_energy_over_this_in_hse06_ev": 0.4, "unpaired_electrons": 3}, {"uncorrected_energy_over_this_in_hse06_ev": 0.86, "unpaired_electrons": 1}], "unpaired_electrons_tried_in_either_method": [1, 3], "starts": {"HSE06": 7, "r²SCAN": 19}, "largest_force_ev_per_angstrom": 0.024, "relaxed_positions_of_atoms_that_moved_over_0.15_angstrom": {"La1": [9.95, 5.19, 1.33], "La4": [1.81, 3.28, 7.08], "La5": [11.79, 8.28, 2.13], "La7": [7.67, 1.87, 11.34], "La8": [11.17, 0.95, 4.98], "La9": [5.92, 7.98, 11.13], "La11": [1.57, 0.04, 9.49], "La13": [4.51, 3.34, 4.12], "La14": [8.59, 5.05, 9.24], "La15": [11.77, 6.98, 7.88], "La17": [0.52, 3.78, 10.62], "La19": [7.6, 5.51, 4.94], "La20": [7.9, 12.4, 4.85], "La22": [1.97, 4.69, 1.44], "La24": [11.85, 10.38, 10.45], "La27": [3.5, 10.74, 11.67], "La28": [4.25, 4.34, 10.56], "La37": [-0.71, 4.71, 4.77], "La38": [3.46, 0.02, 6.03], "La40": [11.28, 1.19, 12.64], "O43": [2.48, 9.36, 10.18], "O44": [11.78, 3.99, 0.73], "O45": [11.85, 1.0, 2.66], "O47": [9.68, 7.49, 1.31], "O49": [3.45, 2.29, 5.85], "O54": [0.31, 11.17, 8.22], "O55": [11.47, 3.03, 5.76], "O56": [3.76, 5.54, 12.61], "O58": [8.57, 4.25, 6.94], "O59": [11.6, 2.01, 10.31], "O61": [9.91, 5.05, 11.24], "O62": [5.97, 4.05, 8.86], "O64": [0.13, 5.6, 2.82], "O66": [11.37, 9.84, 0.27], "O67": [1.37, 8.79, 3.87], "O70": [13.35, 14.13, 6.95], "O71": [5.68, 10.94, -0.24], "O72": [5.78, 9.5, 8.94], "O73": [6.34, 4.35, 3.06], "O76": [0.77, 5.72, 12.35], "O77": [6.37, 1.21, 1.03], "O78": [5.69, 2.83, 11.64], "O79": [8.84, 1.06, 6.87], "O80": [3.81, -0.13, 10.66], "O81": [12.21, 7.85, 10.01], "O82": [5.7, 0.35, 7.13], "O84": [1.5, 8.27, 6.91], "O85": [6.35, 7.72, 0.76], "O86": [2.97, 2.53, 2.26], "O87": [9.11, 0.64, 3.86], "O88": [9.84, -0.76, 12.49], "O89": [10.35, 7.22, 5.81], "O91": [5.8, 4.4, 5.94], "O92": [1.0, -0.82, 11.66], "O93": [3.38, 5.3, 3.38], "O94": [8.52, 2.59, 9.33], "O96": [8.17, 10.53, 6.88], "O98": [4.91, 11.11, 3.94], "O99": [2.8, 9.45, 0.65], "O102": [11.33, 4.56, 8.51], "O103": [2.41, 4.12, 9.14], "O104": [1.91, 11.78, 4.35], "Co105": [1.87, 1.03, 2.46]}}, {"charge": "−2", "unpaired_electrons": 2, "carriers": "on or beside the defect", "lowest_of_the_charges_tried_at_fermi_levels": "above 3.52 eV", "formation_energy_in_r2scan_ev": 10.28, "correction_included_in_hse06_ev": 0.43, "bonds_of_the_added_Co": "O at 1.90, O at 1.96, O at 2.13 Å", "atoms_with_most_spin": [{"atom": "Co105", "spin": 2.0}], "other_minima": [{"uncorrected_energy_over_this_in_hse06_ev": 0.22, "unpaired_electrons": 2}, {"uncorrected_energy_over_this_in_hse06_ev": 0.39, "unpaired_electrons": 0}], "unpaired_electrons_tried_in_either_method": [0, 2, 4], "starts": {"HSE06": 5, "r²SCAN": 15}, "largest_force_ev_per_angstrom": 0.034, "relaxed_positions_of_atoms_that_moved_over_0.15_angstrom": {"La1": [9.94, 5.19, 1.31], "La4": [1.81, 3.28, 7.07], "La5": [11.81, 8.29, 2.09], "La7": [7.68, 1.85, 11.35], "La8": [11.25, 0.96, 4.88], "La9": [5.91, 7.99, 11.11], "La11": [1.57, 0.05, 9.48], "La13": [4.49, 3.33, 4.09], "La14": [8.58, 5.04, 9.23], "La15": [11.76, 6.97, 7.86], "La17": [0.51, 3.78, 10.59], "La18": [6.8, 2.64, 7.34], "La19": [7.6, 5.5, 4.94], "La20": [7.89, 12.39, 4.84], "La22": [1.97, 4.65, 1.44], "La24": [11.85, 10.38, 10.43], "La25": [5.16, 6.43, 2.17], "La28": [4.25, 4.32, 10.57], "La36": [10.42, 2.53, 7.95], "La37": [-0.7, 4.71, 4.75], "La38": [3.46, 0.05, 6.04], "La40": [11.31, 1.18, 12.66], "O43": [2.49, 9.35, 10.19], "O44": [11.76, 4.01, 0.69], "O45": [11.77, 0.85, 2.58], "O47": [9.68, 7.49, 1.29], "O49": [3.5, 2.32, 5.9], "O53": [2.62, 3.53, -0.62], "O54": [0.3, 11.18, 8.2], "O55": [11.47, 3.03, 5.74], "O56": [3.75, 5.52, 12.61], "O58": [8.58, 4.21, 6.93], "O59": [11.61, 2.02, 10.27], "O62": [5.95, 4.05, 8.86], "O63": [3.33, -0.27, 2.08], "O64": [0.13, 5.61, 2.8], "O66": [11.33, 9.84, 0.23], "O67": [1.37, 8.8, 3.86], "O70": [13.41, 14.12, 6.9], "O71": [5.66, 10.93, -0.31], "O72": [5.78, 9.48, 8.88], "O73": [6.34, 4.35, 3.06], "O76": [0.76, 5.73, 12.32], "O77": [6.39, 1.2, 1.03], "O78": [5.69, 2.82, 11.64], "O79": [8.76, 1.06, 6.9], "O80": [3.78, -0.15, 10.65], "O81": [12.21, 7.84, 9.98], "O82": [5.68, 0.34, 7.14], "O84": [1.48, 8.28, 6.9], "O85": [6.32, 7.75, 0.76], "O86": [3.08, 2.58, 2.22], "O87": [9.1, 0.64, 3.87], "O88": [9.83, -0.75, 12.46], "O89": [10.34, 7.21, 5.8], "O91": [5.81, 4.41, 5.94], "O92": [0.97, -0.84, 11.61], "O93": [3.37, 5.32, 3.38], "O94": [8.51, 2.6, 9.33], "O96": [8.19, 10.51, 6.86], "O98": [4.93, 11.11, 3.98], "O99": [2.71, 9.45, 0.68], "O102": [11.32, 4.55, 8.48], "O103": [2.41, 4.12, 9.13], "O104": [1.92, 11.77, 4.35], "Co105": [1.77, 1.14, 2.42]}}]}